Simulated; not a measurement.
{"series": "on hydroxylated β-Ga₂O₃(010), with 5.8 terminal OH and 5.8 bridging OH per nm²: a precursor of Al binds at O–H and loses Me as CH₄", "what_changes": "the rest of the precursor", "about": "These values are gathered from the members' own records, and the series may have further members that aren't given here. A pair of members is compared in the methods that have both. The methods disagree on it if two put it in opposite orders, each by more than any stated margin, and it's otherwise too close to tell if one is within that margin. Signs are counted likewise. A percentage is null where the mean size is within the margin. Agreement between methods doesn't show that they're right.", "quantities": [{"quantity": "the barrier from the lowest earlier minimum on the surface to the saddle, in eV", "methods_and_checks": ["Plane-wave PAW DFT on slabs in the DFT code, with no zero-point terms. A learned potential proposed the structures, r²SCAN+rVV10 converged them, and any other method is a single point on those. This sort of step missed our check against measurements. Against 4 measured apparent activation energies, of silanes with silica's OH and of water with Al–CH₃, with zero-point terms added, r²SCAN+rVV10 was off by 0.27 eV on average (31% of their mean size), and too low in 2. On the same structures the error was 0.26 eV (30%) in HSE06-D3(BJ), 0.28 eV (33%) in rev-vdW-DF2, 0.48 eV (56%) in RPBE. Of 5 differences over 0.3 eV between those cases, r²SCAN+rVV10 had the right sign in 3, and was off by 0.45 eV (55%) on average. One reference was measured in supercritical CO₂, and one is our slope through two measured rates. No barrier of a metal precursor, or on a nitride, was checked. As a rough test of energies, one molecule's ligand exchanges in r²SCAN+rVV10 released this share of a whole cycle's measured heat, which includes the film's condensation: 72% for Al₂O₃. RPBE has no dispersion term, so can put a state that dispersion binds, as it does a large adsorbed molecule, far too high. The methods' agreement is therefore also counted without it."], "members": [{"member": "AlMe₂(OiPr) monomer", "r²SCAN+rVV10": 0.66, "HSE06-D3(BJ)": 0.7, "rev-vdW-DF2": 0.63, "RPBE": 0.64, "ωB97M-V": 0.75}, {"member": "AlMe₃ monomer", "r²SCAN+rVV10": 0.51, "HSE06-D3(BJ)": 0.55, "rev-vdW-DF2": 0.46, "RPBE": 0.51, "ωB97M-V": 0.67}], "agreement": {"margin": 0.03, "all methods but RPBE": {"on_each_member's_sign": {"agree": 2, "disagree": 0}, "on_each_pair's_order": {"agree": 1, "disagree": 0}}, "all methods": {"on_each_member's_sign": {"agree": 2, "disagree": 0}, "on_each_pair's_order": {"agree": 1, "disagree": 0}}, "HSE06-D3(BJ) against r²SCAN+rVV10": {"on_each_member's_sign": {"agree": 2, "disagree": 0}, "on_each_pair's_order": {"agree": 1, "disagree": 0}, "mean_difference": 0.04, "mean_absolute_difference_as_percent_of_the_mean_size": 6.8, "mean_absolute_difference_in_changes_between_members_as_percent_of_their_mean_size": 0.0}, "rev-vdW-DF2 against r²SCAN+rVV10": {"on_each_member's_sign": {"agree": 2, "disagree": 0}, "on_each_pair's_order": {"agree": 1, "disagree": 0}, "mean_difference": -0.04, "mean_absolute_difference_as_percent_of_the_mean_size": 6.8, "mean_absolute_difference_in_changes_between_members_as_percent_of_their_mean_size": 13.3}, "ωB97M-V against r²SCAN+rVV10": {"on_each_member's_sign": {"agree": 2, "disagree": 0}, "on_each_pair's_order": {"agree": 1, "disagree": 0}, "mean_difference": 0.125, "mean_absolute_difference_as_percent_of_the_mean_size": 21.4, "mean_absolute_difference_in_changes_between_members_as_percent_of_their_mean_size": 46.7}, "RPBE against r²SCAN+rVV10": {"on_each_member's_sign": {"agree": 2, "disagree": 0}, "on_each_pair's_order": {"agree": 1, "disagree": 0}, "mean_difference": -0.01, "mean_absolute_difference_as_percent_of_the_mean_size": 1.7, "mean_absolute_difference_in_changes_between_members_as_percent_of_their_mean_size": 13.3}}}, {"quantity": "the largest rise on the whole way from the reactants to the products, any desorption included, in eV", "methods_and_checks": ["Plane-wave PAW DFT on slabs in the DFT code, with no zero-point terms. A learned potential proposed the structures, r²SCAN+rVV10 converged them, and any other method is a single point on those. This sort of step missed our check against measurements. Against 4 measured apparent activation energies, of silanes with silica's OH and of water with Al–CH₃, with zero-point terms added, r²SCAN+rVV10 was off by 0.27 eV on average (31% of their mean size), and too low in 2. On the same structures the error was 0.26 eV (30%) in HSE06-D3(BJ), 0.28 eV (33%) in rev-vdW-DF2, 0.48 eV (56%) in RPBE. Of 5 differences over 0.3 eV between those cases, r²SCAN+rVV10 had the right sign in 3, and was off by 0.45 eV (55%) on average. One reference was measured in supercritical CO₂, and one is our slope through two measured rates. No barrier of a metal precursor, or on a nitride, was checked. As a rough test of energies, one molecule's ligand exchanges in r²SCAN+rVV10 released this share of a whole cycle's measured heat, which includes the film's condensation: 72% for Al₂O₃. RPBE has no dispersion term, so can put a state that dispersion binds, as it does a large adsorbed molecule, far too high. The methods' agreement is therefore also counted without it."], "members": [{"member": "AlMe₂(OiPr) monomer", "r²SCAN+rVV10": 0.66, "HSE06-D3(BJ)": 0.7, "rev-vdW-DF2": 0.63, "RPBE": 0.64, "ωB97M-V": 0.75}, {"member": "AlMe₃ monomer", "r²SCAN+rVV10": 0.51, "HSE06-D3(BJ)": 0.55, "rev-vdW-DF2": 0.46, "RPBE": 0.51, "ωB97M-V": 0.67}], "agreement": {"margin": 0.03, "all methods but RPBE": {"on_each_member's_sign": {"agree": 2, "disagree": 0}, "on_each_pair's_order": {"agree": 1, "disagree": 0}}, "all methods": {"on_each_member's_sign": {"agree": 2, "disagree": 0}, "on_each_pair's_order": {"agree": 1, "disagree": 0}}, "HSE06-D3(BJ) against r²SCAN+rVV10": {"on_each_member's_sign": {"agree": 2, "disagree": 0}, "on_each_pair's_order": {"agree": 1, "disagree": 0}, "mean_difference": 0.04, "mean_absolute_difference_as_percent_of_the_mean_size": 6.8, "mean_absolute_difference_in_changes_between_members_as_percent_of_their_mean_size": 0.0}, "rev-vdW-DF2 against r²SCAN+rVV10": {"on_each_member's_sign": {"agree": 2, "disagree": 0}, "on_each_pair's_order": {"agree": 1, "disagree": 0}, "mean_difference": -0.04, "mean_absolute_difference_as_percent_of_the_mean_size": 6.8, "mean_absolute_difference_in_changes_between_members_as_percent_of_their_mean_size": 13.3}, "ωB97M-V against r²SCAN+rVV10": {"on_each_member's_sign": {"agree": 2, "disagree": 0}, "on_each_pair's_order": {"agree": 1, "disagree": 0}, "mean_difference": 0.125, "mean_absolute_difference_as_percent_of_the_mean_size": 21.4, "mean_absolute_difference_in_changes_between_members_as_percent_of_their_mean_size": 46.7}, "RPBE against r²SCAN+rVV10": {"on_each_member's_sign": {"agree": 2, "disagree": 0}, "on_each_pair's_order": {"agree": 1, "disagree": 0}, "mean_difference": -0.01, "mean_absolute_difference_as_percent_of_the_mean_size": 1.7, "mean_absolute_difference_in_changes_between_members_as_percent_of_their_mean_size": 13.3}}}, {"quantity": "the saddle's energy from the gas, in eV", "methods_and_checks": ["Plane-wave PAW DFT on slabs in the DFT code, with no zero-point terms. A learned potential proposed the structures, r²SCAN+rVV10 converged them, and any other method is a single point on those. This sort of step missed our check against measurements. Against 4 measured apparent activation energies, of silanes with silica's OH and of water with Al–CH₃, with zero-point terms added, r²SCAN+rVV10 was off by 0.27 eV on average (31% of their mean size), and too low in 2. On the same structures the error was 0.26 eV (30%) in HSE06-D3(BJ), 0.28 eV (33%) in rev-vdW-DF2, 0.48 eV (56%) in RPBE. Of 5 differences over 0.3 eV between those cases, r²SCAN+rVV10 had the right sign in 3, and was off by 0.45 eV (55%) on average. One reference was measured in supercritical CO₂, and one is our slope through two measured rates. No barrier of a metal precursor, or on a nitride, was checked. As a rough test of energies, one molecule's ligand exchanges in r²SCAN+rVV10 released this share of a whole cycle's measured heat, which includes the film's condensation: 72% for Al₂O₃. RPBE has no dispersion term, so can put a state that dispersion binds, as it does a large adsorbed molecule, far too high. The methods' agreement is therefore also counted without it."], "members": [{"member": "AlMe₂(OiPr) monomer", "r²SCAN+rVV10": -1.56, "HSE06-D3(BJ)": -1.46, "rev-vdW-DF2": -1.24, "RPBE": 0.18, "ωB97M-V": -1.4}, {"member": "AlMe₃ monomer", "r²SCAN+rVV10": -1.06, "HSE06-D3(BJ)": -0.98, "rev-vdW-DF2": -0.85, "RPBE": 0.24, "ωB97M-V": -0.86}], "agreement": {"margin": 0.03, "all methods but RPBE": {"on_each_member's_sign": {"agree": 2, "disagree": 0}, "on_each_pair's_order": {"agree": 1, "disagree": 0}}, "all methods": {"on_each_member's_sign": {"agree": 0, "disagree": 2}, "on_each_pair's_order": {"agree": 1, "disagree": 0}}, "HSE06-D3(BJ) against r²SCAN+rVV10": {"on_each_member's_sign": {"agree": 2, "disagree": 0}, "on_each_pair's_order": {"agree": 1, "disagree": 0}, "mean_difference": 0.09, "mean_absolute_difference_as_percent_of_the_mean_size": 6.9, "mean_absolute_difference_in_changes_between_members_as_percent_of_their_mean_size": 4.0}, "rev-vdW-DF2 against r²SCAN+rVV10": {"on_each_member's_sign": {"agree": 2, "disagree": 0}, "on_each_pair's_order": {"agree": 1, "disagree": 0}, "mean_difference": 0.265, "mean_absolute_difference_as_percent_of_the_mean_size": 20.2, "mean_absolute_difference_in_changes_between_members_as_percent_of_their_mean_size": 22.0}, "ωB97M-V against r²SCAN+rVV10": {"on_each_member's_sign": {"agree": 2, "disagree": 0}, "on_each_pair's_order": {"agree": 1, "disagree": 0}, "mean_difference": 0.18, "mean_absolute_difference_as_percent_of_the_mean_size": 13.7, "mean_absolute_difference_in_changes_between_members_as_percent_of_their_mean_size": 8.0}, "RPBE against r²SCAN+rVV10": {"on_each_member's_sign": {"agree": 0, "disagree": 2}, "on_each_pair's_order": {"agree": 1, "disagree": 0}, "mean_difference": 1.52, "mean_absolute_difference_as_percent_of_the_mean_size": 116.0, "mean_absolute_difference_in_changes_between_members_as_percent_of_their_mean_size": 88.0}}}, {"quantity": "the adsorption energy, in eV", "methods_and_checks": ["Plane-wave PAW DFT on slabs in the DFT code, with no zero-point terms. A learned potential proposed the structures, r²SCAN+rVV10 converged them, and any other method is a single point on those. This sort of step missed our check against measurements. Against 4 measured apparent activation energies, of silanes with silica's OH and of water with Al–CH₃, with zero-point terms added, r²SCAN+rVV10 was off by 0.27 eV on average (31% of their mean size), and too low in 2. On the same structures the error was 0.26 eV (30%) in HSE06-D3(BJ), 0.28 eV (33%) in rev-vdW-DF2, 0.48 eV (56%) in RPBE. Of 5 differences over 0.3 eV between those cases, r²SCAN+rVV10 had the right sign in 3, and was off by 0.45 eV (55%) on average. One reference was measured in supercritical CO₂, and one is our slope through two measured rates. No barrier of a metal precursor, or on a nitride, was checked. As a rough test of energies, one molecule's ligand exchanges in r²SCAN+rVV10 released this share of a whole cycle's measured heat, which includes the film's condensation: 72% for Al₂O₃. RPBE has no dispersion term, so can put a state that dispersion binds, as it does a large adsorbed molecule, far too high. The methods' agreement is therefore also counted without it."], "members": [{"member": "AlMe₂(OiPr) monomer", "r²SCAN+rVV10": -2.22, "HSE06-D3(BJ)": -2.16, "rev-vdW-DF2": -1.87, "RPBE": -0.46, "ωB97M-V": -2.14}, {"member": "AlMe₃ monomer", "r²SCAN+rVV10": -1.57, "HSE06-D3(BJ)": -1.54, "rev-vdW-DF2": -1.31, "RPBE": -0.27, "ωB97M-V": -1.53}], "agreement": {"margin": 0.03, "all methods but RPBE": {"on_each_member's_sign": {"agree": 2, "disagree": 0}, "on_each_pair's_order": {"agree": 1, "disagree": 0}}, "all methods": {"on_each_member's_sign": {"agree": 2, "disagree": 0}, "on_each_pair's_order": {"agree": 1, "disagree": 0}}, "HSE06-D3(BJ) against r²SCAN+rVV10": {"on_each_member's_sign": {"agree": 2, "disagree": 0}, "on_each_pair's_order": {"agree": 1, "disagree": 0}, "mean_difference": 0.045, "mean_absolute_difference_as_percent_of_the_mean_size": 2.4, "mean_absolute_difference_in_changes_between_members_as_percent_of_their_mean_size": 4.6}, "rev-vdW-DF2 against r²SCAN+rVV10": {"on_each_member's_sign": {"agree": 2, "disagree": 0}, "on_each_pair's_order": {"agree": 1, "disagree": 0}, "mean_difference": 0.305, "mean_absolute_difference_as_percent_of_the_mean_size": 16.1, "mean_absolute_difference_in_changes_between_members_as_percent_of_their_mean_size": 13.8}, "ωB97M-V against r²SCAN+rVV10": {"on_each_member's_sign": {"agree": 2, "disagree": 0}, "on_each_pair's_order": {"agree": 1, "disagree": 0}, "mean_difference": 0.06, "mean_absolute_difference_as_percent_of_the_mean_size": 3.2, "mean_absolute_difference_in_changes_between_members_as_percent_of_their_mean_size": 6.2}, "RPBE against r²SCAN+rVV10": {"on_each_member's_sign": {"agree": 2, "disagree": 0}, "on_each_pair's_order": {"agree": 1, "disagree": 0}, "mean_difference": 1.53, "mean_absolute_difference_as_percent_of_the_mean_size": 80.7, "mean_absolute_difference_in_changes_between_members_as_percent_of_their_mean_size": 70.8}}}, {"quantity": "the reaction energy, in eV", "methods_and_checks": ["Plane-wave PAW DFT on slabs in the DFT code, with no zero-point terms. A learned potential proposed the structures, r²SCAN+rVV10 converged them, and any other method is a single point on those. This sort of step missed our check against measurements. Against 4 measured apparent activation energies, of silanes with silica's OH and of water with Al–CH₃, with zero-point terms added, r²SCAN+rVV10 was off by 0.27 eV on average (31% of their mean size), and too low in 2. On the same structures the error was 0.26 eV (30%) in HSE06-D3(BJ), 0.28 eV (33%) in rev-vdW-DF2, 0.48 eV (56%) in RPBE. Of 5 differences over 0.3 eV between those cases, r²SCAN+rVV10 had the right sign in 3, and was off by 0.45 eV (55%) on average. One reference was measured in supercritical CO₂, and one is our slope through two measured rates. No barrier of a metal precursor, or on a nitride, was checked. As a rough test of energies, one molecule's ligand exchanges in r²SCAN+rVV10 released this share of a whole cycle's measured heat, which includes the film's condensation: 72% for Al₂O₃. RPBE has no dispersion term, so can put a state that dispersion binds, as it does a large adsorbed molecule, far too high. The methods' agreement is therefore also counted without it."], "members": [{"member": "AlMe₂(OiPr) monomer", "r²SCAN+rVV10": -3.94, "HSE06-D3(BJ)": -3.8, "rev-vdW-DF2": -3.51, "RPBE": -2.2, "ωB97M-V": -3.93}, {"member": "AlMe₃ monomer", "r²SCAN+rVV10": -3.17, "HSE06-D3(BJ)": -3.11, "rev-vdW-DF2": -2.86, "RPBE": -2.14, "ωB97M-V": -3.14}], "agreement": {"margin": 0.03, "all methods but RPBE": {"on_each_member's_sign": {"agree": 2, "disagree": 0}, "on_each_pair's_order": {"agree": 1, "disagree": 0}}, "all methods": {"on_each_member's_sign": {"agree": 2, "disagree": 0}, "on_each_pair's_order": {"agree": 1, "disagree": 0}}, "HSE06-D3(BJ) against r²SCAN+rVV10": {"on_each_member's_sign": {"agree": 2, "disagree": 0}, "on_each_pair's_order": {"agree": 1, "disagree": 0}, "mean_difference": 0.1, "mean_absolute_difference_as_percent_of_the_mean_size": 2.8, "mean_absolute_difference_in_changes_between_members_as_percent_of_their_mean_size": 10.4}, "rev-vdW-DF2 against r²SCAN+rVV10": {"on_each_member's_sign": {"agree": 2, "disagree": 0}, "on_each_pair's_order": {"agree": 1, "disagree": 0}, "mean_difference": 0.37, "mean_absolute_difference_as_percent_of_the_mean_size": 10.4, "mean_absolute_difference_in_changes_between_members_as_percent_of_their_mean_size": 15.6}, "ωB97M-V against r²SCAN+rVV10": {"on_each_member's_sign": {"agree": 2, "disagree": 0}, "on_each_pair's_order": {"agree": 1, "disagree": 0}, "mean_difference": 0.02, "mean_absolute_difference_as_percent_of_the_mean_size": 0.6, "mean_absolute_difference_in_changes_between_members_as_percent_of_their_mean_size": 2.6}, "RPBE against r²SCAN+rVV10": {"on_each_member's_sign": {"agree": 2, "disagree": 0}, "on_each_pair's_order": {"agree": 1, "disagree": 0}, "mean_difference": 1.38, "mean_absolute_difference_as_percent_of_the_mean_size": 39.0, "mean_absolute_difference_in_changes_between_members_as_percent_of_their_mean_size": 92.2}}}]}